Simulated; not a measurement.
{"material": "amorphous BeO on SiGe", "family": "amorphous insulators on silicon, germanium and other cubic channels", "design": {"channel": "SiGe", "host": "Be", "guest": null, "share": 0.4, "nitrogen": 0}, "what": "one periodic stack of amorphous BeO and SiGe(001), with two interfaces", "formula": "Be88Ge44O104Si44", "method": "A stack is periodic, with two abrupt interfaces on SiGe(001), and has no native oxide, interlayer, hydrogen or fixed charge. The insulator has just enough extra anions to take the electrons of the faces' cut bonds. The channel is an unstrained, ordered cell of eight atoms, and not a random alloy. The insulator was melted and quenched between the faces by the learned potential PET-MAD, with every mass set to 25 u, under restraints that keep the channel whole, its back bonds free of anions, the anions apart and the film unpolarised. Then r²SCAN relaxed it for up to about eight steps at one k-point, with the channel's inner planes held, and lined up the two sides by the potentials at their atoms. The insulator's edges are medians over 6 cells of the glass alone, which PET-MAD quenched and r²SCAN relaxed. They are from PBE0 with 1/ε∞ of exact exchange, in one snapshot of PET-MAD's zero-point and 300 K vibrations. The channel's edges are HSE06's at r²SCAN's lattice, with the valence edge raised as spin–orbit coupling raises r²SCAN's. The code is our DFT code, but for the channel's lattice and spin–orbit shift and the glass's ε∞, which are VASP's.", "check_against_measurements": {"summary": "This method failed its check, against internal photoemission from one group on 12 channels and photoemission from seven groups on silicon. Between channels, a change in the insulator's conduction edge over the channel's valence edge was 0.68 eV off (root mean square), where 0.5 was allowed and predicting no change gives 0.70. A change of insulator was 0.69 eV off for electrons, against 0.64, and 0.87 for holes, against 0.92. Without silica, both were about twice as far off as predicting no change. Against internal photoemission, the conduction edges of insulators other than silica lay 0.5 eV too low on silicon, on average, and 0.5 eV too high on germanium. Barriers for holes were 0.7 eV too high on average, and Al₂O₃'s and HfO₂'s on silicon 0.9 to 2.3 eV too high. Nine of the alloy channels weren't compared, SiGe among them. The channel's gap, which the barrier for electrons subtracts, is unchecked, as are the density, the permittivity and the bonds.", "properties": {}}, "caveats": ["The potential feels no long-range field, and it sets where the ions near the interface end up, and so the interface's dipole. Melting eight pairs again in r²SCAN moved their mean barriers by up to 0.7 eV, and the standard errors leave that out.", "A stack has a gap if r²SCAN gives it over 0.3 eV at its one k-point. The others are averaged in, and the mean is unsound if they are the majority.", "By our own rule, a cell is partly crystallised if its cations' strongest Bragg peak is over half a perfect crystal's. Glassy ones have 0.15 to 0.4 of it, and some lie between.", "The hybrid's gaps of these glasses can miss those of real films by about 2 eV either way. Silica's is 9.9 eV against a measured 8.9 (Afanas'ev and Stesmans, 2000)."], "this_stack": {"electron_barrier_ev": 3.926, "hole_barrier_ev": 3.528, "r2scan_gap_at_one_k_point_ev": 1.086}, "mean_of_all_stacks": {"electron_barrier_ev": 3.646, "hole_barrier_ev": 3.808, "percent_with_a_gap": 80.0}, "partly_crystallised": false, "strongest_bragg_peak_of_the_cations": 0.166, "mean_atom_of_the_channel_faces": {"bonds_to_insulator_anions": 2.0, "bonds_to_insulator_cations": 0.062, "bonds_along_the_face": 0.0, "share_with_under_four_bonds": 0.0}, "largest_force_left_ev_angstrom": 0.058, "quench_ps": 15.0, "structure_from_learned_potential": {"lattice_angstrom": [[11.106, 0.0, 0.0], [0.0, 11.106, 0.0], [0.0, 0.0, 30.351]], "sites_fractional": [["Si", 0.9852, 0.9774, 0.4483], ["Ge", 0.2675, 0.28, 0.4536], ["Si", 0.0219, 0.5205, 0.4585], ["Ge", 0.2258, 0.7381, 0.4672], ["Si", 0.5348, 0.0358, 0.4641], ["Ge", 0.7619, 0.2308, 0.4538], ["Si", 0.4904, 0.4689, 0.4654], ["Ge", 0.7734, 0.756, 0.4591], ["Si", 0.1285, 0.3918, 0.4097], ["Ge", 0.3866, 0.1266, 0.4155], ["Si", 0.1292, 0.8679, 0.411], ["Ge", 0.3855, 0.6234, 0.421], ["Si", 0.6275, 0.3748, 0.415], ["Ge", 0.8902, 0.1228, 0.4046], ["Si", 0.6196, 0.8753, 0.4189], ["Ge", 0.8869, 0.6244, 0.4109], ["Si", 0.0118, 0.2581, 0.365], ["Ge", 0.2528, 0.0034, 0.3684], ["Si", 0.0057, 0.75, 0.3648], ["Ge", 0.2567, 0.5123, 0.3666], ["Si", 0.5066, 0.2508, 0.3673], ["Ge", 0.7429, 0.9964, 0.3669], ["Si", 0.5028, 0.7506, 0.3708], ["Ge", 0.7482, 0.5019, 0.3679], ["Si", 0.1223, 0.125, 0.3202], ["Ge", 0.3778, 0.375, 0.3202], ["Si", 0.1223, 0.625, 0.3202], ["Ge", 0.3778, 0.875, 0.3202], ["Si", 0.6223, 0.125, 0.3202], ["Ge", 0.8778, 0.375, 0.3202], ["Si", 0.6223, 0.625, 0.3202], ["Ge", 0.8778, 0.875, 0.3202], ["Si", 0.0027, 0.0, 0.2744], ["Ge", 0.2472, 0.25, 0.2744], ["Si", 0.0027, 0.5, 0.2744], ["Ge", 0.2472, 0.75, 0.2744], ["Si", 0.5027, 0.0, 0.2744], ["Ge", 0.7472, 0.25, 0.2744], ["Si", 0.5027, 0.5, 0.2744], ["Ge", 0.7472, 0.75, 0.2744], ["Si", 0.1223, 0.375, 0.2287], ["Ge", 0.3778, 0.125, 0.2287], ["Si", 0.1223, 0.875, 0.2287], ["Ge", 0.3778, 0.625, 0.2287], ["Si", 0.6223, 0.375, 0.2287], ["Ge", 0.8778, 0.125, 0.2287], ["Si", 0.6223, 0.875, 0.2287], ["Ge", 0.8778, 0.625, 0.2287], ["Si", 0.0027, 0.25, 0.183], ["Ge", 0.2472, 0.0, 0.183], ["Si", 0.0027, 0.75, 0.183], ["Ge", 0.2472, 0.5, 0.183], ["Si", 0.5027, 0.25, 0.183], ["Ge", 0.7472, 0.0, 0.183], ["Si", 0.5027, 0.75, 0.183], ["Ge", 0.7472, 0.5, 0.183], ["Si", 0.1223, 0.125, 0.1372], ["Ge", 0.3778, 0.375, 0.1372], ["Si", 0.1223, 0.625, 0.1372], ["Ge", 0.3778, 0.875, 0.1372], ["Si", 0.6223, 0.125, 0.1372], ["Ge", 0.8778, 0.375, 0.1372], ["Si", 0.6223, 0.625, 0.1372], ["Ge", 0.8778, 0.875, 0.1372], ["Si", 0.0081, 0.9987, 0.0898], ["Ge", 0.2392, 0.2523, 0.0915], ["Si", 0.0025, 0.4981, 0.091], ["Ge", 0.2511, 0.7479, 0.0902], ["Si", 0.5091, 0.9922, 0.0952], ["Ge", 0.7467, 0.2516, 0.0927], ["Si", 0.4992, 0.5072, 0.0902], ["Ge", 0.7507, 0.7449, 0.0899], ["Si", 0.1061, 0.3658, 0.0425], ["Ge", 0.3774, 0.1171, 0.0571], ["Si", 0.1301, 0.8727, 0.0431], ["Ge", 0.38, 0.629, 0.0403], ["Si", 0.6183, 0.3773, 0.0481], ["Ge", 0.8831, 0.1316, 0.048], ["Si", 0.6192, 0.8683, 0.0466], ["Ge", 0.8927, 0.6307, 0.0436], ["Si", 0.961, 0.2651, 0.9924], ["Ge", 0.2728, 0.0011, 0.0022], ["Si", 0.0421, 0.7276, 0.9955], ["Ge", 0.2302, 0.4988, 0.0012], ["Si", 0.5153, 0.2179, 0.0144], ["Ge", 0.7377, 0.015, 0.0078], ["Si", 0.4813, 0.7858, 0.9954], ["Ge", 0.7663, 0.4854, 0.0047], ["O", 0.1286, 0.6156, 0.9803], ["Be", 0.9972, 0.8574, 0.9095], ["O", 0.8349, 0.6018, 0.6275], ["Be", 0.4661, 0.7764, 0.561], ["O", 0.9105, 0.2664, 0.7602], ["O", 0.0724, 0.5541, 0.8328], ["O", 0.7504, 0.3926, 0.6334], ["Be", 0.132, 0.0866, 0.608], ["O", 0.2057, 0.9552, 0.6019], ["Be", 0.8474, 0.1433, 0.5467], ["Be", 0.7423, 0.5119, 0.6005], ["Be", 0.968, 0.1219, 0.768], ["O", 0.2241, 0.1537, 0.6539], ["O", 0.1135, 0.344, 0.7905], ["O", 0.4506, 0.8109, 0.7084], ["Be", 0.9324, 0.8069, 0.5854], ["Be", 0.5786, 0.7443, 0.7045], ["O", 0.2893, 0.7816, 0.6407], ["O", 0.383, 0.3754, 0.4783], ["O", 0.2177, 0.7821, 0.5245], ["Be", 0.615, 0.4653, 0.9044], ["Be", 0.2511, 0.5181, 0.6682], ["O", 0.4341, 0.2815, 0.8188], ["O", 0.3603, 0.5951, 0.6928], ["O", 0.4782, 0.5922, 0.8101], ["Be", 0.1991, 0.8835, 0.7167], ["O", 0.8053, 0.9471, 0.8301], ["O", 0.249, 0.5484, 0.6171], ["O", 0.6344, 0.0089, 0.5889], ["Be", 0.8172, 0.941, 0.7774], ["Be", 0.4845, 0.2883, 0.578], ["O", 0.42, 0.0127, 0.6507], ["Be", 0.6769, 0.0115, 0.8352], ["O", 0.6937, 0.3073, 0.8057], ["Be", 0.6383, 0.1438, 0.6019], ["Be", 0.7184, 0.2357, 0.8953], ["O", 0.701, 0.3174, 0.7192], ["Be", 0.8845, 0.078, 0.9264], ["O", 0.8468, 0.9493, 0.6761], ["Be", 0.7298, 0.8292, 0.8604], ["Be", 0.3077, 0.439, 0.5904], ["O", 0.7237, 0.5397, 0.9508], ["O", 0.7513, 0.6736, 0.5095], ["O", 0.7707, 0.0146, 0.9508], ["Be", 0.2319, 0.2779, 0.6838], ["O", 0.5155, 0.2202, 0.7508], ["Be", 0.69, 0.5457, 0.5295], ["O", 0.6276, 0.1314, 0.0055], ["Be", 0.1062, 0.6782, 0.8525], ["O", 0.6178, 0.2573, 0.5737], ["Be", 0.3053, 0.2424, 0.9498], ["O", 0.5073, 0.3951, 0.9203], ["O", 0.9114, 0.4402, 0.7004], ["Be", 0.1221, 0.4973, 0.5934], ["Be", 0.3421, 0.9115, 0.6199], ["O", 0.5575, 0.7309, 0.9542], ["Be", 0.2261, 0.6095, 0.7332], ["Be", 0.9801, 0.3258, 0.7983], ["O", 0.7851, 0.8044, 0.5898], ["Be", 0.9042, 0.0467, 0.8534], ["O", 0.3568, 0.2351, 0.8986], ["Be", 0.6807, 0.6694, 0.9247], ["Be", 0.7571, 0.7222, 0.6324], ["Be", 0.9774, 0.9348, 0.6566], ["Be", 0.7276, 0.2734, 0.671], ["O", 0.2443, 0.6919, 0.8584], ["O", 0.4978, 0.4489, 0.7374], ["Be", 0.8629, 0.3767, 0.5206], ["O", 0.6039, 0.0849, 0.8035], ["O", 0.8557, 0.0503, 0.7514], ["O", 0.9902, 0.8069, 0.9568], ["Be", 0.7712, 0.2956, 0.7613], ["O", 0.732, 0.378, 0.8905], ["Be", 0.6914, 0.7324, 0.554], ["Be", 0.1274, 0.0984, 0.8338], ["O", 0.6273, 0.9485, 0.8789], ["Be", 0.4937, 0.2524, 0.9222], ["Be", 0.2333, 0.0881, 0.7539], ["O", 0.1814, 0.2338, 0.4987], ["O", 0.3615, 0.8514, 0.8031], ["O", 0.995, 0.1031, 0.8195], ["Be", 0.4297, 0.9555, 0.7014], ["O", 0.9535, 0.4404, 0.4933], ["Be", 0.048, 0.458, 0.6856], ["Be", 0.9688, 0.5872, 0.61], ["O", 0.2812, 0.3959, 0.9579], ["Be", 0.8975, 0.6831, 0.8929], ["Be", 0.1613, 0.2744, 0.5484], ["O", 0.6102, 0.6646, 0.7442], ["Be", 0.2943, 0.5799, 0.8823], ["O", 0.6838, 0.7704, 0.6714], ["O", 0.4025, 0.8973, 0.573], ["O", 0.595, 0.5985, 0.889], ["Be", 0.3283, 0.9744, 0.8233], ["O", 0.0553, 0.6139, 0.5723], ["Be", 0.152, 0.4754, 0.8011], ["Be", 0.2598, 0.9099, 0.5501], ["Be", 0.3058, 0.1093, 0.884], ["Be", 0.3904, 0.4594, 0.9325], ["O", 0.0931, 0.1141, 0.7364], ["O", 0.1071, 0.1574, 0.5657], ["O", 0.8775, 0.8867, 0.4692], ["O", 0.4955, 0.034, 0.5154], ["O", 0.5862, 0.8169, 0.542], ["Be", 0.9437, 0.3053, 0.709], ["Be", 0.1438, 0.2711, 0.7469], ["Be", 0.0813, 0.7106, 0.5366], ["O", 0.4637, 0.7715, 0.8734], ["O", 0.8623, 0.2014, 0.6788], ["O", 0.8455, 0.0045, 0.5486], ["O", 0.3061, 0.9705, 0.7307], ["Be", 0.555, 0.0674, 0.6681], ["O", 0.3822, 0.9988, 0.87], ["O", 0.0152, 0.4684, 0.6303], ["O", 0.9102, 0.5441, 0.8979], ["Be", 0.5445, 0.948, 0.5556], ["Be", 0.3448, 0.123, 0.6292], ["O", 0.3847, 0.8905, 0.9805], ["O", 0.7758, 0.4398, 0.5525], ["O", 0.6055, 0.1745, 0.9108], ["Be", 0.3415, 0.7319, 0.6888], ["O", 0.5586, 0.5166, 0.5089], ["O", 0.9074, 0.386, 0.8344], ["O", 0.0331, 0.0247, 0.4958], ["Be", 0.7416, 0.3185, 0.5867], ["Be", 0.1466, 0.8567, 0.6352], ["O", 0.258, 0.5379, 0.7767], ["O", 0.6438, 0.5989, 0.5779], ["Be", 0.3906, 0.2566, 0.7705], ["O", 0.1418, 0.5545, 0.6983], ["Be", 0.5733, 0.3357, 0.7324], ["Be", 0.775, 0.3635, 0.8401], ["O", 0.7666, 0.8368, 0.7505], ["O", 0.2426, 0.7579, 0.7312], ["O", 0.5575, 0.0123, 0.7145], ["Be", 0.5037, 0.5452, 0.5675], ["Be", 0.3565, 0.5261, 0.8116], ["O", 0.3694, 0.5939, 0.9248], ["O", 0.3134, 0.46, 0.8563], ["O", 0.7778, 0.7507, 0.9013], ["Be", 0.3655, 0.3296, 0.8584], ["O", 0.0956, 0.3183, 0.7001], ["Be", 0.0959, 0.098, 0.9235], ["Be", 0.3789, 0.0808, 0.5422], ["O", 0.1135, 0.9286, 0.6829], ["Be", 0.5674, 0.2306, 0.8048], ["Be", 0.9121, 0.1683, 0.6319], ["Be", 0.8471, 0.0701, 0.7018], ["O", 0.4362, 0.2271, 0.9706], ["Be", 0.9382, 0.9305, 0.5212], ["Be", 0.3518, 0.8368, 0.753], ["Be", 0.5297, 0.5677, 0.7631], ["O", 0.4421, 0.4211, 0.5816], ["O", 0.6666, 0.7489, 0.8243], ["O", 0.418, 0.6575, 0.5758], ["Be", 0.9684, 0.4934, 0.8558], ["O", 0.1918, 0.3911, 0.5694], ["O", 0.9868, 0.1757, 0.9505], ["Be", 0.6765, 0.0517, 0.912], ["O", 0.0156, 0.0756, 0.6396], ["O", 0.2651, 0.0253, 0.5218], ["O", 0.9809, 0.9951, 0.9025], ["Be", 0.8217, 0.4617, 0.9216], ["O", 0.3174, 0.3853, 0.6747], ["O", 0.9862, 0.8125, 0.5398], ["Be", 0.6855, 0.7457, 0.7746], ["O", 0.0084, 0.8231, 0.6262], ["O", 0.6331, 0.1699, 0.6525], ["O", 0.8099, 0.1337, 0.8844], ["O", 0.2803, 0.227, 0.7421], ["Be", 0.867, 0.465, 0.6542], ["O", 0.8665, 0.3729, 0.9737], ["O", 0.831, 0.2416, 0.5076], ["Be", 0.569, 0.0911, 0.7543], ["Be", 0.5615, 0.6697, 0.8431], ["Be", 0.352, 0.7639, 0.8418], ["Be", 0.1131, 0.0793, 0.6829], ["Be", 0.4804, 0.6746, 0.9126], ["Be", 0.4024, 0.4658, 0.7019], ["Be", 0.4895, 0.9117, 0.8766], ["O", 0.2215, 0.1106, 0.9615], ["Be", 0.7677, 0.8544, 0.6995], ["O", 0.1041, 0.6284, 0.4819], ["Be", 0.7519, 0.9429, 0.5785], ["O", 0.654, 0.1172, 0.4639], ["O", 0.8401, 0.209, 0.5911], ["O", 0.1672, 0.1172, 0.8813], ["O", 0.2358, 0.0617, 0.8048], ["Be", 0.3158, 0.6667, 0.6094], ["O", 0.0073, 0.7565, 0.8742], ["O", 0.3932, 0.1717, 0.583], ["Be", 0.1452, 0.0985, 0.5191]]}, "structure_after_r2scan": {"lattice_angstrom": [[11.106, 0.0, 0.0], [0.0, 11.106, 0.0], [0.0, 0.0, 30.351]], "sites_fractional": [["Si", 0.9776, 0.9756, 0.4456], ["Ge", 0.2633, 0.2791, 0.451], ["Si", 0.0162, 0.518, 0.4562], ["Ge", 0.2181, 0.7367, 0.4646], ["Si", 0.5298, 0.0341, 0.4611], ["Ge", 0.7539, 0.2285, 0.4517], ["Si", 0.4834, 0.4679, 0.4627], ["Ge", 0.7666, 0.7558, 0.4566], ["Si", 0.1258, 0.3903, 0.4085], ["Ge", 0.3821, 0.1262, 0.4141], ["Si", 0.1242, 0.8667, 0.4095], ["Ge", 0.3807, 0.6244, 0.4204], ["Si", 0.6235, 0.374, 0.4141], ["Ge", 0.8859, 0.1249, 0.4033], ["Si", 0.6148, 0.873, 0.4175], ["Ge", 0.8817, 0.624, 0.4097], ["Si", 0.01, 0.2573, 0.3639], ["Ge", 0.2505, 0.0012, 0.3673], ["Si", 0.0027, 0.7477, 0.3638], ["Ge", 0.2547, 0.5111, 0.3658], ["Si", 0.5041, 0.2494, 0.3663], ["Ge", 0.7408, 0.9945, 0.3661], ["Si", 0.4997, 0.7492, 0.3693], ["Ge", 0.7458, 0.4995, 0.3667], ["Si", 0.1223, 0.125, 0.3202], ["Ge", 0.3778, 0.375, 0.3202], ["Si", 0.1223, 0.625, 0.3202], ["Ge", 0.3778, 0.875, 0.3202], ["Si", 0.6223, 0.125, 0.3202], ["Ge", 0.8778, 0.375, 0.3202], ["Si", 0.6223, 0.625, 0.3202], ["Ge", 0.8778, 0.875, 0.3202], ["Si", 0.0027, 0.0, 0.2744], ["Ge", 0.2472, 0.25, 0.2744], ["Si", 0.0027, 0.5, 0.2744], ["Ge", 0.2472, 0.75, 0.2744], ["Si", 0.5027, 0.0, 0.2744], ["Ge", 0.7472, 0.25, 0.2744], ["Si", 0.5027, 0.5, 0.2744], ["Ge", 0.7472, 0.75, 0.2744], ["Si", 0.1223, 0.375, 0.2287], ["Ge", 0.3778, 0.125, 0.2287], ["Si", 0.1223, 0.875, 0.2287], ["Ge", 0.3778, 0.625, 0.2287], ["Si", 0.6223, 0.375, 0.2287], ["Ge", 0.8778, 0.125, 0.2287], ["Si", 0.6223, 0.875, 0.2287], ["Ge", 0.8778, 0.625, 0.2287], ["Si", 0.0027, 0.25, 0.183], ["Ge", 0.2472, 0.0, 0.183], ["Si", 0.0027, 0.75, 0.183], ["Ge", 0.2472, 0.5, 0.183], ["Si", 0.5027, 0.25, 0.183], ["Ge", 0.7472, 0.0, 0.183], ["Si", 0.5027, 0.75, 0.183], ["Ge", 0.7472, 0.5, 0.183], ["Si", 0.1223, 0.125, 0.1372], ["Ge", 0.3778, 0.375, 0.1372], ["Si", 0.1223, 0.625, 0.1372], ["Ge", 0.3778, 0.875, 0.1372], ["Si", 0.6223, 0.125, 0.1372], ["Ge", 0.8778, 0.375, 0.1372], ["Si", 0.6223, 0.625, 0.1372], ["Ge", 0.8778, 0.875, 0.1372], ["Si", 0.0067, 0.9995, 0.0892], ["Ge", 0.2385, 0.2524, 0.092], ["Si", 0.0006, 0.498, 0.0915], ["Ge", 0.2477, 0.7503, 0.089], ["Si", 0.5072, 0.9937, 0.0947], ["Ge", 0.7459, 0.2519, 0.0923], ["Si", 0.4984, 0.5083, 0.0903], ["Ge", 0.7485, 0.747, 0.0901], ["Si", 0.1052, 0.3657, 0.0431], ["Ge", 0.3748, 0.118, 0.0559], ["Si", 0.1229, 0.8723, 0.0399], ["Ge", 0.3793, 0.6302, 0.0395], ["Si", 0.6145, 0.3767, 0.0473], ["Ge", 0.8823, 0.1325, 0.0466], ["Si", 0.6186, 0.8704, 0.0452], ["Ge", 0.8853, 0.6263, 0.0443], ["Si", 0.9599, 0.2708, 0.9926], ["Ge", 0.2715, 0.9999, 0.0012], ["Si", 0.031, 0.7156, 0.9955], ["Ge", 0.2298, 0.4974, 0.0025], ["Si", 0.5143, 0.217, 0.0128], ["Ge", 0.7365, 0.0171, 0.0063], ["Si", 0.4791, 0.787, 0.9947], ["Ge", 0.7602, 0.4846, 0.0037], ["O", 0.1275, 0.6116, 0.9812], ["Be", 0.003, 0.8569, 0.9142], ["O", 0.8238, 0.6016, 0.624], ["Be", 0.4538, 0.7748, 0.5565], ["O", 0.8999, 0.2716, 0.7568], ["O", 0.0592, 0.573, 0.8295], ["O", 0.7373, 0.3934, 0.6306], ["Be", 0.1179, 0.0844, 0.6033], ["O", 0.1944, 0.9557, 0.5974], ["Be", 0.8417, 0.1444, 0.5441], ["Be", 0.7309, 0.5119, 0.5973], ["Be", 0.9598, 0.1246, 0.7635], ["O", 0.2125, 0.1554, 0.6504], ["O", 0.095, 0.3681, 0.7861], ["O", 0.439, 0.8124, 0.705], ["Be", 0.9202, 0.8056, 0.5811], ["Be", 0.5671, 0.7454, 0.7015], ["O", 0.2784, 0.7812, 0.6363], ["O", 0.3774, 0.3738, 0.4762], ["O", 0.2077, 0.7823, 0.5217], ["Be", 0.6137, 0.4693, 0.9051], ["Be", 0.2435, 0.5198, 0.6645], ["O", 0.4223, 0.284, 0.817], ["O", 0.3588, 0.5966, 0.684], ["O", 0.472, 0.5907, 0.8081], ["Be", 0.1869, 0.8856, 0.7132], ["O", 0.7862, 0.9614, 0.8248], ["O", 0.237, 0.547, 0.613], ["O", 0.6233, 0.0079, 0.585], ["Be", 0.7989, 0.9499, 0.7727], ["Be", 0.4733, 0.288, 0.5741], ["O", 0.4067, 0.0126, 0.6469], ["Be", 0.6524, 0.0062, 0.8315], ["O", 0.6828, 0.3002, 0.8042], ["Be", 0.6226, 0.1426, 0.5982], ["Be", 0.7237, 0.238, 0.8933], ["O", 0.6881, 0.3132, 0.7168], ["Be", 0.894, 0.0773, 0.9275], ["O", 0.8366, 0.951, 0.6732], ["Be", 0.7182, 0.8268, 0.8603], ["Be", 0.2957, 0.4392, 0.5854], ["O", 0.7178, 0.5392, 0.949], ["O", 0.743, 0.6727, 0.5068], ["O", 0.7705, 0.0179, 0.9489], ["Be", 0.2153, 0.2802, 0.6776], ["O", 0.4993, 0.2222, 0.7481], ["Be", 0.6811, 0.5454, 0.5268], ["O", 0.6284, 0.1345, 0.0025], ["Be", 0.0985, 0.6907, 0.8521], ["O", 0.607, 0.2566, 0.57], ["Be", 0.306, 0.2429, 0.9492], ["O", 0.5056, 0.3967, 0.9194], ["O", 0.9008, 0.4435, 0.6972], ["Be", 0.1107, 0.4973, 0.5896], ["Be", 0.3314, 0.9102, 0.616], ["O", 0.5515, 0.7321, 0.9525], ["Be", 0.2062, 0.616, 0.7319], ["Be", 0.96, 0.3553, 0.7904], ["O", 0.7728, 0.8042, 0.586], ["Be", 0.8723, 0.0682, 0.8419], ["O", 0.3528, 0.2378, 0.897], ["Be", 0.6741, 0.6721, 0.9233], ["Be", 0.7454, 0.7228, 0.6288], ["Be", 0.9656, 0.9341, 0.6525], ["Be", 0.7149, 0.2726, 0.668], ["O", 0.2372, 0.6951, 0.8585], ["O", 0.4881, 0.4517, 0.7338], ["Be", 0.8553, 0.3764, 0.5183], ["O", 0.579, 0.0815, 0.8008], ["O", 0.8382, 0.0606, 0.7479], ["O", 0.9639, 0.7664, 0.9527], ["Be", 0.7585, 0.2885, 0.7589], ["O", 0.732, 0.3811, 0.8881], ["Be", 0.6796, 0.7324, 0.5505], ["Be", 0.1138, 0.0986, 0.8332], ["O", 0.6174, 0.95, 0.8778], ["Be", 0.494, 0.2533, 0.9198], ["Be", 0.2122, 0.0911, 0.7521], ["O", 0.1717, 0.2329, 0.4949], ["O", 0.3498, 0.8514, 0.8006], ["O", 0.9833, 0.1044, 0.8157], ["Be", 0.416, 0.9561, 0.6981], ["O", 0.9474, 0.4408, 0.4917], ["Be", 0.0372, 0.4607, 0.6816], ["Be", 0.957, 0.5857, 0.6063], ["O", 0.2827, 0.3957, 0.9589], ["Be", 0.9006, 0.6966, 0.9017], ["Be", 0.1475, 0.2747, 0.544], ["O", 0.599, 0.6678, 0.7418], ["Be", 0.2856, 0.5806, 0.8816], ["O", 0.6729, 0.7709, 0.6681], ["O", 0.3924, 0.896, 0.5693], ["O", 0.5894, 0.6005, 0.8873], ["Be", 0.3151, 0.9749, 0.8207], ["O", 0.0423, 0.6129, 0.5684], ["Be", 0.1404, 0.4934, 0.8001], ["Be", 0.2491, 0.9101, 0.5464], ["Be", 0.2969, 0.1132, 0.8819], ["Be", 0.3895, 0.4606, 0.9333], ["O", 0.0767, 0.1025, 0.7314], ["O", 0.0947, 0.1575, 0.5617], ["O", 0.8675, 0.8889, 0.4662], ["O", 0.4853, 0.0336, 0.512], ["O", 0.5741, 0.8154, 0.5373], ["Be", 0.9315, 0.3078, 0.7057], ["Be", 0.1402, 0.3006, 0.7449], ["Be", 0.071, 0.7102, 0.5333], ["O", 0.4557, 0.7733, 0.8717], ["O", 0.8519, 0.2041, 0.675], ["O", 0.8375, 0.0054, 0.5465], ["O", 0.2931, 0.972, 0.7279], ["Be", 0.541, 0.0689, 0.6649], ["O", 0.3706, 0.9996, 0.8676], ["O", 0.0052, 0.4683, 0.6269], ["O", 0.9069, 0.553, 0.897], ["Be", 0.5326, 0.9462, 0.5521], ["Be", 0.3317, 0.1227, 0.6253], ["O", 0.3828, 0.8909, 0.9786], ["O", 0.7662, 0.4393, 0.5496], ["O", 0.6083, 0.1777, 0.9071], ["Be", 0.3322, 0.7321, 0.6845], ["O", 0.5502, 0.516, 0.5065], ["O", 0.8819, 0.4211, 0.8239], ["O", 0.0247, 0.0239, 0.493], ["Be", 0.7306, 0.318, 0.5837], ["Be", 0.1353, 0.8561, 0.6308], ["O", 0.2487, 0.5489, 0.7745], ["O", 0.633, 0.599, 0.5751], ["Be", 0.3763, 0.2575, 0.7695], ["O", 0.1338, 0.5551, 0.6952], ["Be", 0.5602, 0.3358, 0.7297], ["Be", 0.759, 0.3753, 0.8359], ["O", 0.7509, 0.843, 0.7471], ["O", 0.2315, 0.7585, 0.7271], ["O", 0.5427, 0.0147, 0.7111], ["Be", 0.4928, 0.5439, 0.5632], ["Be", 0.3473, 0.5303, 0.8094], ["O", 0.3648, 0.5929, 0.9229], ["O", 0.3011, 0.463, 0.8534], ["O", 0.7692, 0.755, 0.9005], ["Be", 0.3559, 0.3331, 0.8571], ["O", 0.0847, 0.3206, 0.6972], ["Be", 0.1, 0.0986, 0.9258], ["Be", 0.3685, 0.0817, 0.538], ["O", 0.1046, 0.9262, 0.6777], ["Be", 0.5533, 0.2291, 0.8032], ["Be", 0.9028, 0.1707, 0.6285], ["Be", 0.8359, 0.0734, 0.698], ["O", 0.4383, 0.2238, 0.9681], ["Be", 0.9289, 0.9316, 0.5183], ["Be", 0.3389, 0.8383, 0.7504], ["Be", 0.5207, 0.5688, 0.7603], ["O", 0.4302, 0.4201, 0.5773], ["O", 0.6573, 0.7525, 0.8221], ["O", 0.4067, 0.6557, 0.5714], ["Be", 0.9493, 0.517, 0.8505], ["O", 0.1795, 0.3918, 0.5645], ["O", 0.9884, 0.1913, 0.9493], ["Be", 0.6756, 0.0525, 0.9103], ["O", 0.0039, 0.0754, 0.6356], ["O", 0.2558, 0.0249, 0.5177], ["O", 0.0044, 0.9905, 0.9213], ["Be", 0.8192, 0.4681, 0.919], ["O", 0.3061, 0.3854, 0.6721], ["O", 0.9748, 0.8112, 0.5356], ["Be", 0.6744, 0.7495, 0.772], ["O", 0.9961, 0.8228, 0.6218], ["O", 0.6198, 0.17, 0.6487], ["O", 0.8183, 0.1345, 0.8837], ["O", 0.2619, 0.2314, 0.7436], ["Be", 0.8533, 0.4662, 0.6514], ["O", 0.8634, 0.3769, 0.9747], ["O", 0.825, 0.2416, 0.505], ["Be", 0.5487, 0.0917, 0.7513], ["Be", 0.554, 0.6695, 0.8411], ["Be", 0.3427, 0.7676, 0.8407], ["Be", 0.1015, 0.0765, 0.6795], ["Be", 0.4741, 0.6756, 0.9108], ["Be", 0.3955, 0.4683, 0.697], ["Be", 0.4784, 0.9136, 0.8761], ["O", 0.2242, 0.1112, 0.9601], ["Be", 0.7556, 0.8566, 0.6961], ["O", 0.0986, 0.6263, 0.479], ["Be", 0.7418, 0.9436, 0.5755], ["O", 0.6525, 0.1102, 0.4629], ["O", 0.8329, 0.2129, 0.5878], ["O", 0.1582, 0.1233, 0.8799], ["O", 0.2191, 0.0591, 0.8028], ["Be", 0.3072, 0.6644, 0.6064], ["O", 0.0044, 0.7706, 0.8746], ["O", 0.3824, 0.1711, 0.5791], ["Be", 0.1361, 0.0982, 0.5154]]}, "definitions": "The barrier for holes is the channel's valence edge less the insulator's, and that for electrons is the insulator's conduction edge less the channel's. By our own rule, the glass's valence edge passes over one filled level for every 20 anions, which in oxides usually puts it 0.2 to 0.7 eV under the highest, and with nitrogen can put it further. Its conduction edge passes over up to as many empty levels that are spread over fewer than ten atoms.", "run_times": ["r²SCAN and HSE06 on the channel's crystal in our DFT code (8 atoms): 40 s on 16 vCPUs (AMD EPYC).", "melt, quench and vibrations of the glass with PET-MAD, 6 runs (152 atoms): 3,662 to 5,825 s each on 4 vCPUs (AMD EPYC).", "r²SCAN relaxation of the glass in our DFT code, 6 runs (152 atoms): 61 to 230 s each on 16 vCPUs (AMD EPYC, Intel Xeon).", "levels of the glass in our DFT code, once with HSE06 and twice with dielectric-dependent PBE0, 6 runs (152 atoms): 126 to 235 s each on 16 vCPUs (AMD EPYC, Intel Xeon).", "melt and quench of the insulator on the channel with PET-MAD, 10 runs (280 atoms): 759 to 4,358 s each on 16 vCPUs (AMD EPYC, Intel Xeon).", "r²SCAN relaxation of the stack in our DFT code, 10 runs (280 atoms): 106 to 469 s each on 16 vCPUs (AMD EPYC, Intel Xeon)."]}